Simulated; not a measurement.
{"formula": "RbTlPuCl6", "space_group": "Cc", "property": "orbital make-up of the electronic states", "method": {"name": "r²SCAN+U (U = 1 eV on Pu), with Löwdin's projections of the states", "program": "dft", "known_error": "We haven't tested it with a U on an f shell, and without a U another choice of orbitals often changes a share by 10 to 60% of itself, and typically moves a centre by 0.1 eV, or by 0.3 for an early metal's d and 0.7 for a metal's p."}, "notes": ["The DFT code projects the states on free atoms' orbitals, made orthogonal by Löwdin's method, and our own script averages over energy, so counts and shares are approximate.", "A shell's centre is the mean energy of the middle 80% of its filled states, over all its element's atoms, and its marks are the means around their 10% and 90% points. Its count includes its share of the bonds, so a formally empty shell has one too.", "Energies are from the valence-band top, and states are counted down to −12 eV, or −17 for Rb 4p, Tl 6s, Tl 6p, Pu 6d and Cl 3p. A shell may have gaps between its marks, so its centre is a mean and needn't be a level. Weight in a distant band can pull a mark far out, and the centre too.", "The U lowers the filled states of the shell that it acts on and raises the empty ones, so these figures depend on its size.", "In reality the 5f states of Pu are much changed by spin–orbit coupling and by correlation, which are left out, so their figures are only a rough guide.", "The shares of the highest filled and the lowest empty state are means over any states that are degenerate with them. Those within 0.3 eV can differ, since a flatter band nearby can outweigh that state.", "The rest of the states lies in shells that aren't named, such as most elements' outer s, or in no orbital, as between the atoms. Most metals' empty p shells aren't projected on, so their neighbours' counts and shares take in part of that weight.", "The d shell of Pu is wide enough to take in part of the neighbours' states, so its weight in the filled states can be too high.", "These states are calculated without spin–orbit coupling, which would split Rb 4p and Tl 6p.", "The remaining notes are on the crystal's structure and ground state.", "r²SCAN+U can choose the wrong magnetic order, or give one to a crystal that really has none."], "caution": "The crystal's structure or ground state is in some doubt; see the notes after the results.", "structure": {"cell": {"a": 7.368, "b": 13.053, "c": 11.57, "beta": 90.01}, "sites": [["Rb", "4a", 0, 0.1695, 0], ["Tl", "4a", 0.0064, 0.4922, 0.7263], ["Pu", "4a", 0.0038, 0.1619, 0.612], ["Cl", "4a", 0.0601, 0.0014, 0.2357], ["Cl", "4a", 0.2125, 0.2706, 0.7466], ["Cl", "4a", 0.2332, 0.285, 0.2436], ["Cl", "4a", 0.2759, 0.448, 0.9924], ["Cl", "4a", 0.2865, 0.1023, 0.4943], ["Cl", "4a", 0.4544, 0.1651, 0.0031]], "relaxed_in": "r²SCAN+U (U = 1 eV on Pu)", "starting_structure": "a calculated one from the Alexandria database"}, "values": {"filled_shells": {"Rb 4p": {"electrons_per_atom": 6.0, "centre_eV": -8.81, "lower_mark_eV": -8.9, "upper_mark_eV": -8.8}, "Tl 6s": {"electrons_per_atom": 2.0, "centre_eV": -2.7, "lower_mark_eV": -3.8, "upper_mark_eV": -0.4}, "Tl 6p": {"electrons_per_atom": 0.6, "centre_eV": null, "lower_mark_eV": null, "upper_mark_eV": -0.9}, "Pu 6d": {"electrons_per_atom": 2.3, "centre_eV": null, "lower_mark_eV": null, "upper_mark_eV": -1.6}, "Pu 5f": {"electrons_per_atom": 4.8, "centre_eV": -1.47, "lower_mark_eV": -2.2, "upper_mark_eV": -0.3}, "Cl 3p": {"electrons_per_atom": 5.4, "centre_eV": -1.41, "lower_mark_eV": -2.5, "upper_mark_eV": -0.5}}, "shares_within_0.3_eV_of_the_valence_band_top_percent": {"Cl 3p": 63, "Pu 5f": 30, "Tl 6s": 5, "the rest": 1}, "shares_within_0.3_eV_of_the_conduction_band_bottom_percent": {"Pu 5f": 86, "Cl 3p": 12, "the rest": 1}, "shares_of_the_highest_filled_state_percent": {"Cl 3p": 61, "Pu 5f": 31, "Tl 6s": 6, "the rest": 1}, "shares_of_the_lowest_empty_state_percent": {"Pu 5f": 93, "Cl 3p": 6, "the rest": 1}, "other_spins_edge_below_the_valence_band_top_eV": 0.31, "other_spins_edge_above_the_conduction_band_bottom_eV": 1.08, "top_and_bottom_have_opposite_spins": false}, "ground_state": {"method": "r²SCAN+U", "program": "dft", "energy_above_hull_meV_per_atom": 2, "magnetic_order": "ferromagnetic", "kind_of_order_is_decided_in_this_method": false}, "notes_on_the_results": {"notes": ["Part of Tl 6p lies far down, among the s bands, which pull its lower mark down to −13.6 eV, and can pull its centre too, which comes out at −3.85 eV, so neither is given as a value.", "Part of Pu 6d lies far down, among the s bands, which pull its lower mark down to −13.7 eV, and can pull its centre too, which comes out at −4.84 eV, so neither is given as a value.", "The highest energy at which Rb 4p holds most of the states is −8.76 eV, and the next band begins 4.90 eV above that.", "The remaining notes are on the crystal's structure and ground state.", "The crystal's relaxation moved far from the starting structure.", "The crystal's relaxation began in space group P-31c with 18 atoms in the primitive cell, and didn't keep that symmetry.", "The ground state's moments on plutonium are the spins alone, without the orbital moments that spin–orbit coupling brings. The real moments on plutonium, and their order, may be quite different, or they may vanish.", "The magnetic order is undecided, since the lowest states are too close to rank with confidence. The spins lie 7.2 Å or more apart and hardly couple, so they would be paramagnetic at all but the lowest temperatures.", "The electrons with a U may settle in several states, and this is the lowest that a search found in this cell. An order of f orbitals can distort a crystal far more here than it really does."]}, "run_times": {"this_property": ["r²SCAN+U single point with density of states (18 atoms, 48 k-points, 405-point k-mesh for the density of states, spin-polarised): 7.2 min on 16 vCPUs (Intel Xeon)."]}}